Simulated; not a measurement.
{"formula": "Mn2NiGa", "space_group": "I-4m2", "property": "orbital make-up of the electronic states", "method": {"name": "r²SCAN, with Löwdin's projections of the states", "program": "our DFT code", "known_error": "In our tests on 61 crystals, our DFT code and VASP agreed within 0.05 eV on a centre and 1 point on a share nine times in ten, but another choice of orbitals often changes a share by 10 to 60% of itself, and typically moves a centre by 0.1 eV, or by 0.3 for an early metal's d and 0.7 for a metal's p."}, "notes": ["Our DFT code projects the states on free atoms' orbitals, made orthogonal by Löwdin's method, and our own script averages over energy, so counts and shares are approximate.", "A shell's centre is the mean energy of the middle 80% of its filled states, over all its element's atoms, and its marks are the means around their 10% and 90% points. Its count includes its share of the bonds, so a formally empty shell has one too.", "Energies are from the Fermi level, and states are counted down to −12 eV, or −17 for Ga 4s and Ga 4p. A shell may have gaps between its marks, so its centre is a mean and needn't be a level. Weight in a distant band can pull a mark far out, and the centre too.", "Densities of states are of both spins, and are converged to about 5%, except beside narrow peaks and in dips. Those at the Fermi level are averaged over about 0.1 eV, so beside a steep edge they take in its tail.", "The rest of the states lies in shells that aren't named, such as most elements' outer s, or in no orbital, as between the atoms. Most metals' empty p shells aren't projected on, so their neighbours' counts and shares take in part of that weight.", "The remaining notes are on the crystal's structure and ground state.", "r²SCAN can give a metal moments that are too large, or that the real one lacks, and can choose the wrong order.", "r²SCAN's large moments on Mn made several metals' volumes over 5% too large in our tests."], "values": {"filled_shells": {"Mn 3d": {"electrons_per_atom": 5.6, "centre_eV": -3.27, "lower_mark_eV": -4.8, "upper_mark_eV": -1.2}, "Ni 3d": {"electrons_per_atom": 8.9, "centre_eV": -2.24, "lower_mark_eV": -3.8, "upper_mark_eV": -1.2}, "Ga 4s": {"electrons_per_atom": 1.3, "centre_eV": -7.58, "lower_mark_eV": -9.5, "upper_mark_eV": -2.6}, "Ga 4p": {"electrons_per_atom": 2.9, "centre_eV": -3.77, "lower_mark_eV": -6.5, "upper_mark_eV": -0.9}}, "states_at_the_fermi_level_per_eV_per_atom": 0.64, "mean_states_per_eV_per_atom_in_ranges_from_the_fermi_level": {"−1.5 to 0 eV": 0.56, "−0.3 to 0 eV": 0.54, "0 to 0.3 eV": 0.57, "0 to 1.5 eV": 0.8}, "shares_at_the_fermi_level_percent": {"Mn 3d": 46, "Ni 3d": 31, "Ga 4p": 14, "Ga 4s": 1, "the rest": 8}, "states_at_the_fermi_level_per_eV_per_atom_of_its_element": {"Mn 3d": 0.58, "Ni 3d": 0.8, "Ga 4s": 0.031, "Ga 4p": 0.35}}, "structure": {"cell": {"a": 3.852, "c": 6.908}, "sites": [["Mn", "2a", 0, 0, 0], ["Mn", "2c", 0, 0.5, 0.25], ["Ni", "2b", 0, 0, 0.5], ["Ga", "2d", 0, 0.5, 0.75]], "relaxed_in": "r²SCAN", "starting_structure": "a calculated one from the Alexandria database"}, "ground_state": {"method": "r²SCAN", "program": "our DFT code", "energy_above_hull_meV_per_atom": 26, "magnetic_order": "ferrimagnetic"}, "notes_on_the_results": {"notes": ["Within 1.5 eV of the Fermi level the density of states, per eV and atom and averaged over about 0.1 eV, is highest (1.19) at +1.25 eV. Within 1.5 eV of the Fermi level it is lowest (0.47) at −0.65 eV."]}, "run_times": {"this_property": ["Our DFT code, r²SCAN single point with density of states (4 atoms, 11×11×11 k-mesh, 20×20×20 k-mesh for the density of states, spin-polarised): 31 s on 16 vCPUs (AMD EPYC)."]}}